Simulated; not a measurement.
{"formula": "Ba4BiAsO", "space_group": "I4mm", "property": "refractive index and optical absorption", "method": {"name": "r²SCAN+rVV10 by independent particles, moved to HSE06's gap, without excitons, local fields, phonons or spin–orbit coupling", "program": "dft", "known_error": "In our tests on 54 crystals with direct gaps over 1.2 eV, it missed the refractive index measured below the gap by 3% on average, while Abbe numbers were about a quarter too high, and absorption near the edge was often only half the measured."}, "notes": ["If p, d or f levels of Bi form a band edge, spin–orbit coupling mixes them, which can shrink the spread between polarisations.", "The onsets share the error of HSE06's gap. In our tests on 56 compounds of Tl, Pb or Bi, HSE06 without spin–orbit coupling missed the measured gap by 0.5 eV on average, and was usually too wide.", "Coordinates of k are in the reciprocal axes of the conventional cell.", "The remaining notes are on the crystal's structure and ground state.", "The ground state's two gaps alone don't show whether spin–orbit coupling has inverted the bands.", "Without spin–orbit coupling, the gap in r²SCAN+rVV10 of a compound of Pb, Bi or Po can be far wider than the real one, as it is in PbTe and Bi₂Te₃.", "With spin–orbit coupling a gap in r²SCAN+rVV10 is usually too narrow, unless the bands are inverted, so it needn't be nearer the real one than the gap without."], "caution": "Some of these results are doubtful; see the notes after them.", "values": {"refractive_index_at_long_wavelengths": 2.86, "electronic_permittivity": 8.16, "refractive_index_at_589_nm": 3.47, "refractive_index_at_589_nm_by_polarisation": {"across c": 3.33, "along c": 3.73}, "birefringence_at_long_wavelengths": 0.048, "birefringence_at_589_nm": 0.402, "abbe_number": null, "onset_of_direct_absorption_at_1_per_μm_eV": 1.15, "onset_above_band_gap_eV": 0.03, "onset_of_direct_absorption_at_10_per_μm_eV": 2.13, "direct_absorption_at_589_nm_per_μm": 9.0, "efficiency_of_an_ideal_solar_cell_0.5_μm_thick_by_direct_absorption_percent": 31.7}, "structure": {"cell": {"a": 5.169, "c": 18.385}, "sites": [["Ba", "2a", 0, 0, 0], ["Ba", "2a", 0, 0, 0.3566], ["Ba", "4b", 0, 0.5, 0.1608], ["Bi", "2a", 0, 0, 0.8048], ["As", "2a", 0, 0, 0.5341], ["O", "2a", 0, 0, 0.1395]], "relaxed_in": "r²SCAN+rVV10", "starting_structure": "a calculated one, made by putting other elements into a structure from the Materials Project or the Crystallography Open Database and relaxing it with the learned potential PET-OMat"}, "ground_state": {"method": "r²SCAN+rVV10", "program": "dft", "energy_above_hull_meV_per_atom": 0, "magnetic_order": "none"}, "notes_on_the_results": {"notes": ["Every transition is moved up by 0.25 eV, which makes the least direct gap 1.12 eV, as in HSE06. That is also its band gap.", "The transition across r²SCAN+rVV10's least direct gap, at the zone-boundary point k = (0, 0, 1), is allowed: its Kane energy 2|p|²/m is 2.58 eV, as a mean over polarisations (3.9 across c and 0.00 along c). That is summed over the 2 transitions within about 0.03 eV of the lowest.", "Some polarisation reaches 1 per μm at 1.13 eV, and at 1.75 eV all of them do, a spread of 0.61 eV. By axis, it is first reached at 1.13 eV across c and 1.75 eV along c.", "Up to 8 eV, the mean ε₂, smoothed, has a peak of 11 at 2.9 eV.", "Light of 589 nm lies above the direct gap, so the index there is the real part of a complex one, which we haven't tested and which can change fast with the wavelength. The mean index rises by 0.4073 from 656 to 486 nm, for an Abbe number of 6.1, which doesn't count, since the crystal absorbs at or near those wavelengths.", "Sunlight (AM1.5G) offers 43.7 mA/cm² above the band gap of 1.12 eV, of which a film 500 nm thick on a mirror, with no reflection at its front, absorbs 41.5. With only the radiative loss of a perfect absorber with that gap, a film's efficiency would be 31.7%.", "Spin–orbit coupling, which is left out, narrows the least direct gap by 0.42 eV, and may move the onsets by as much. The absorption at 589 nm could then be much stronger. A solar cell's efficiency could be far from this one."]}, "run_times": {"this_property": ["HSE06 single point (7 atoms, 64 k-points): 26 s on 16 vCPUs (Intel Xeon).", "r²SCAN+rVV10 single point with independent-particle optics, 2 runs (7 atoms, 147 k-points): 42 s (1 k-point for the optics, 33 empty bands) and 3.2 min (63 empty bands) on 4 vCPUs (AMD EPYC).", "Together these used 22 vCPU-minutes."]}}